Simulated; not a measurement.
{"material": "amorphous SiO₂/largely crystalline HfO₂ with an oxide layer of 75% La and 25% Al", "family": "dipole layers between amorphous silica and largely crystalline hafnia", "design": {"dopant": "La", "codopant": "Al", "share": 25}, "added_cations_1e14_per_cm2": {"Al": 1.81, "La": 5.44}, "method": "Learned potentials made this structure. NEP89 quenched the two films, and PET-MAD relaxed them, and then, with every mass set to 25 u, melted the middle of the stack at 5000 K, held it at 3200 K for 4.5 ps, cooled it to 1400 K in 9 ps and then to 100 K, and relaxed it. r²SCAN at 500 eV (PAW, Γ point, dipole correction) then relaxed it for up to 12 steps, towards 0.12 eV/Å. Atoms tagged 0 stayed where the potentials put them, and those tagged 2 moved as one body. The undoped stacks' and crystalline oxides' values were calculated beforehand in the DFT code, with the same PAW files. A threshold shift is the vacuum step of a blank, which is the same stack with a layer of HfO₂, less this stack's.", "check_against_measurements": "This method missed its check: for six elements, differences between mean shifts were 0.32 V off, where 0.25 was allowed and predicting no change gives 0.44. That supports a large change's direction, and not its size. The other quantities are unchecked. Measured with Al alone, in other stacks: +40 mV for each 10¹⁴/cm² (Suarez-Segovia et al., IEEE Electron Device Letters), and +0.12 V for 0.56 nm of its oxide (Zheng et al., IEEE Transactions on Electron Devices, 2022).", "limits": "There is no silicon channel, gate metal or fixed charge, and the layer was put at the interface by hand. The potentials have no explicit long-range electrostatics. PET-MAD's energies favour large dipoles more than r²SCAN's do, so it probably exaggerates differences between layers. The slab's free faces can set its gap. The melt's height is fixed by an assumed volume for each oxide, which the added thickness mostly repeats.", "note": "This is one small glass. Its step scatters from glass to glass by 0.6 to 1.2 V, depending on the layer, so only the mean of many is a prediction. A state's shares are as the DFT code divides it among the atoms, and another division would give other shares.", "zero_of_the_shifts": "The blank only adds HfO₂ to HfO₂, which should shift nothing, yet its vacuum step lies 0.26 ± 0.05 V from that of the stack with no layer, for an unknown cause. So the zero of these shifts is unsure by about that much, and those from the blank were mostly more negative than the measured ones.", "threshold_shift_of_all_cells_V": {"mean": -0.486, "standard_error": 0.073, "cells": 128, "mean_from_the_stack_with_no_layer": -0.221}, "r2SCAN": {"vacuum_step_hafnia_less_silica_eV": 0.71, "slab_gap_eV": 2.05, "highest_filled_state_shares": {"O": 0.94, "Si": 0.0, "Hf": 0.04, "La": 0.01, "Al": 0.0}, "lowest_empty_state_shares": {"O": 0.53, "Si": 0.44, "Hf": 0.0, "La": 0.02, "Al": 0.0}, "threshold_shift_V": -2.061, "largest_force_left_eV_per_angstrom": 0.099, "dopants": {"Al": {"effective_coordination_number": 3.78, "oxygen_bond_angstrom": 1.748, "share_of_its_oxygens_on_Si": 0.38, "share_of_its_oxygens_on_Hf": 0.62}, "La": {"effective_coordination_number": 4.48, "oxygen_bond_angstrom": 2.353, "share_of_its_oxygens_on_Si": 0.43, "share_of_its_oxygens_on_Hf": 0.52}}, "Si_O_Si_bridges": 42, "oxygens_on_one_Si": 11, "O_O_bonds": 0}, "structure_from_the_learned_potentials": {"cell_angstrom": [10.5, 10.5, 29.0], "elements": "O O O O Si O O Si O Si O Si O O O O O Si Si O O Si Si Si O Si O O O Si O O O Si Si O O O Si O Si O O Si O Si O O Si O O O O O Si O O O O O O Si O Si Si O O O Si O O Si O O Hf O O O O O Hf O Hf Hf O O O Hf Hf O Hf Hf O O Hf Hf O O O O O O O O O Hf O O Hf Hf O O O O O O O Hf O O O Hf Hf Hf O Hf Hf O O O Hf O O O Hf O O O Hf O Hf O Hf O O La O O La O O O O La O O La La O Al Al O O La", "tags": "11101010110011101010101001111111010100000111000000000001100111001111000111221212221211212222211111112212122121221211212111211122221221122111212211111111111111111111", "positions_angstrom": [[2.738, 5.543, 11.703], [7.759, 8.197, 9.705], [9.843, 1.905, 12.022], [5.884, 2.443, 5.461], [0.843, 1.52, 11.547], [0.564, 1.267, 5.376], [7.412, 1.862, 12.419], [8.22, 1.629, 8.261], [8.924, 5.986, 9.238], [4.332, 5.226, 11.477], [4.979, 0.571, 7.226], [3.121, 4.092, 7.643], [6.515, 8.342, 12.047], [0.349, 8.963, 9.763], [0.945, 5.771, 13.749], [8.508, 2.124, 5.221], [9.16, 9.066, 11.782], [9.2, 8.319, 5.838], [1.503, 8.4, 8.894], [8.0, 7.351, 5.232], [5.596, 1.174, 9.747], [5.835, 0.018, 8.479], [7.909, 8.065, 11.327], [1.862, 1.843, 8.738], [3.276, 1.653, 5.592], [3.812, 6.592, 9.043], [8.422, 1.885, 9.814], [3.073, 5.158, 8.867], [0.228, 5.398, 11.118], [1.273, 6.043, 12.224], [8.456, 4.054, 11.125], [1.016, 7.7, 11.989], [7.012, 6.582, 7.509], [9.149, 5.449, 10.777], [3.934, 6.487, 6.13], [2.741, 7.771, 9.639], [9.583, 1.3, 7.458], [5.411, 6.386, 5.436], [4.66, 1.943, 6.41], [0.157, 7.94, 5.189], [6.974, 6.236, 5.908], [1.019, 10.353, 11.855], [3.209, 1.926, 9.615], [8.418, 2.432, 11.346], [1.915, 0.639, 7.646], [9.534, 1.0, 5.854], [1.792, 3.168, 7.775], [2.84, 7.321, 5.271], [8.152, 7.243, 8.469], [7.395, 0.229, 8.073], [2.162, 9.77, 5.385], [4.149, 7.168, 7.572], [7.429, 4.682, 5.589], [3.195, 5.057, 6.356], [1.643, 8.293, 5.768], [8.7, 3.718, 17.822], [4.811, 6.333, 10.263], [9.048, 9.944, 5.587], [7.467, 2.858, 7.503], [8.467, 6.588, 11.751], [4.662, 3.695, 10.964], [8.505, 3.599, 16.156], [4.41, 3.12, 7.5], [1.981, 0.748, 6.001], [4.493, 2.086, 10.632], [0.757, 1.636, 9.893], [5.292, 9.15, 9.018], [1.917, 2.213, 12.448], [7.337, 3.072, 5.895], [9.196, 7.953, 7.441], [1.437, 8.235, 7.365], [0.25, 8.995, 11.464], [6.225, 7.54, 14.69], [4.112, 8.602, 20.09], [2.229, 0.512, 23.383], [0.477, 6.911, 23.808], [5.802, 0.887, 17.8], [2.233, 9.759, 21.799], [8.991, 0.966, 17.996], [5.73, 9.766, 21.796], [9.228, 0.513, 23.381], [5.73, 7.239, 21.996], [7.39, 2.069, 18.478], [5.729, 0.516, 23.38], [7.449, 5.737, 20.072], [6.212, 0.168, 15.068], [5.729, 1.989, 21.99], [5.729, 9.959, 19.63], [7.48, 8.353, 22.279], [7.48, 4.47, 23.753], [5.729, 5.765, 23.384], [0.481, 3.098, 22.281], [3.981, 4.47, 23.756], [1.557, 5.863, 18.403], [9.308, 10.149, 19.664], [2.315, 9.982, 19.61], [5.697, 3.37, 18.242], [0.585, 0.584, 19.567], [4.02, 8.522, 13.041], [0.421, 3.647, 20.098], [0.48, 4.468, 23.753], [9.23, 7.234, 21.987], [0.536, 8.58, 20.16], [7.483, 6.913, 23.806], [7.391, 8.599, 20.147], [7.48, 3.103, 22.279], [2.23, 7.231, 21.993], [7.397, 0.621, 19.914], [3.978, 8.351, 22.283], [9.112, 4.571, 19.708], [7.48, 9.721, 23.754], [0.478, 9.718, 23.75], [9.495, 6.285, 18.819], [2.23, 1.982, 21.992], [4.102, 0.667, 19.844], [3.928, 3.3, 20.11], [3.977, 6.911, 23.811], [5.657, 4.776, 19.666], [9.231, 1.984, 21.992], [3.618, 6.664, 16.518], [2.401, 3.375, 17.915], [2.259, 4.489, 19.63], [3.979, 3.102, 22.281], [7.648, 7.252, 18.65], [7.54, 3.246, 20.147], [4.128, 7.335, 18.29], [2.229, 5.762, 23.385], [5.729, 4.517, 21.798], [3.979, 1.662, 23.807], [3.981, 9.72, 23.756], [3.971, 2.065, 18.281], [7.478, 1.663, 23.805], [9.227, 9.762, 21.796], [3.869, 5.833, 19.683], [6.798, 8.872, 15.905], [9.23, 4.511, 21.795], [0.479, 1.66, 23.811], [2.608, 0.619, 17.874], [0.475, 7.584, 18.221], [7.276, 2.455, 16.118], [9.229, 5.764, 23.379], [7.902, 7.363, 16.686], [0.48, 8.348, 22.278], [2.232, 4.51, 21.8], [9.763, 2.761, 15.589], [8.706, 0.938, 14.265], [4.308, 1.195, 11.958], [4.139, 2.067, 15.997], [4.55, 9.539, 11.206], [5.791, 8.742, 17.901], [8.528, 9.285, 14.928], [9.282, 8.801, 18.243], [5.137, 5.743, 12.743], [2.88, 0.896, 14.159], [5.878, 6.24, 18.269], [0.442, 7.04, 16.273], [9.188, 6.896, 14.809], [2.052, 5.385, 16.012], [0.984, 0.699, 15.071], [5.768, 1.498, 16.058], [5.347, 7.411, 13.254], [8.262, 4.928, 15.364], [2.315, 8.513, 18.208], [0.621, 1.603, 17.255]]}, "structure_after_r2SCAN": {"cell_angstrom": [10.5, 10.5, 29.0], "elements": "O O O O Si O O Si O Si O Si O O O O O Si Si O O Si Si Si O Si O O O Si O O O Si Si O O O Si O Si O O Si O Si O O Si O O O O O Si O O O O O O Si O Si Si O O O Si O O Si O O Hf O O O O O Hf O Hf Hf O O O Hf Hf O Hf Hf O O Hf Hf O O O O O O O O O Hf O O Hf Hf O O O O O O O Hf O O O Hf Hf Hf O Hf Hf O O O Hf O O O Hf O O O Hf O Hf O Hf O O La O O La O O O O La O O La La O Al Al O O La", "tags": "11101010110011101010101001111111010100000111000000000001100111001111000111221212221211212222211111112212122121221211212111211122221221122111212211111111111111111111", "positions_angstrom": [[2.833, 5.552, 11.626], [7.784, 8.198, 9.704], [9.854, 1.903, 11.993], [5.884, 2.443, 5.461], [0.862, 1.56, 11.53], [0.564, 1.267, 5.376], [7.412, 1.939, 12.39], [8.22, 1.629, 8.261], [8.951, 5.988, 9.187], [4.413, 5.177, 11.408], [4.979, 0.571, 7.226], [3.121, 4.092, 7.643], [6.638, 8.233, 12.073], [0.421, 9.038, 9.736], [0.987, 5.766, 13.609], [8.508, 2.124, 5.221], [9.228, 9.09, 11.73], [9.2, 8.319, 5.838], [1.547, 8.387, 8.893], [8.0, 7.351, 5.232], [5.614, 1.177, 9.721], [5.835, 0.018, 8.479], [8.014, 8.046, 11.314], [1.862, 1.843, 8.738], [3.276, 1.653, 5.592], [3.847, 6.58, 9.046], [8.428, 1.898, 9.801], [3.084, 5.157, 8.858], [0.359, 5.429, 10.949], [1.361, 6.059, 12.107], [8.568, 4.072, 11.073], [1.079, 7.722, 11.903], [7.012, 6.582, 7.509], [9.262, 5.451, 10.706], [3.934, 6.487, 6.13], [2.769, 7.737, 9.628], [9.583, 1.3, 7.458], [5.411, 6.386, 5.436], [4.66, 1.943, 6.41], [0.157, 7.94, 5.189], [6.974, 6.236, 5.908], [1.06, 10.403, 11.853], [3.22, 1.878, 9.586], [8.439, 2.462, 11.33], [1.915, 0.639, 7.646], [9.534, 1.0, 5.854], [1.792, 3.168, 7.775], [2.84, 7.321, 5.271], [8.152, 7.243, 8.469], [7.395, 0.229, 8.073], [2.162, 9.77, 5.385], [4.149, 7.168, 7.572], [7.429, 4.682, 5.589], [3.195, 5.057, 6.356], [1.643, 8.293, 5.768], [8.732, 3.936, 17.571], [4.906, 6.277, 10.196], [9.048, 9.944, 5.587], [7.467, 2.858, 7.503], [8.633, 6.594, 11.708], [4.693, 3.661, 10.854], [8.499, 3.814, 15.909], [4.41, 3.12, 7.5], [1.981, 0.748, 6.001], [4.496, 2.058, 10.605], [0.752, 1.665, 9.878], [5.3, 9.146, 9.016], [1.926, 2.315, 12.384], [7.337, 3.072, 5.895], [9.196, 7.953, 7.441], [1.437, 8.235, 7.365], [0.321, 9.04, 11.429], [6.137, 7.59, 14.642], [4.148, 8.835, 19.844], [2.287, 0.737, 23.127], [0.534, 7.136, 23.551], [5.821, 1.116, 17.569], [2.29, 9.984, 21.542], [9.008, 1.161, 17.728], [5.788, 9.991, 21.539], [9.286, 0.738, 23.125], [5.787, 7.464, 21.74], [7.415, 2.288, 18.234], [5.787, 0.741, 23.123], [7.536, 5.959, 19.846], [6.176, 0.268, 14.901], [5.787, 2.214, 21.733], [5.763, 10.181, 19.394], [7.538, 8.578, 22.023], [7.538, 4.695, 23.496], [5.787, 5.99, 23.128], [0.539, 3.323, 22.025], [4.038, 4.695, 23.499], [1.7, 6.182, 18.21], [9.322, 10.361, 19.419], [2.345, 10.229, 19.357], [5.746, 3.606, 17.983], [0.594, 0.822, 19.356], [4.025, 8.232, 12.78], [0.492, 3.862, 19.79], [0.537, 4.693, 23.496], [9.288, 7.459, 21.73], [0.605, 8.815, 19.896], [7.54, 7.138, 23.55], [7.46, 8.84, 19.894], [7.538, 3.328, 22.022], [2.287, 7.456, 21.737], [7.427, 0.856, 19.674], [4.036, 8.576, 22.027], [9.173, 4.785, 19.467], [7.538, 9.946, 23.498], [0.536, 9.943, 23.493], [9.607, 6.485, 18.583], [2.287, 2.206, 21.735], [4.137, 0.892, 19.581], [3.975, 3.519, 19.848], [4.035, 7.136, 23.555], [5.739, 5.003, 19.422], [9.288, 2.209, 21.735], [3.72, 6.892, 16.288], [2.49, 3.693, 17.635], [2.342, 4.749, 19.404], [4.037, 3.327, 22.024], [7.747, 7.453, 18.443], [7.592, 3.474, 19.888], [4.166, 7.55, 18.08], [2.287, 5.987, 23.128], [5.787, 4.742, 21.541], [4.036, 1.886, 23.551], [4.038, 9.945, 23.5], [4.021, 2.31, 18.042], [7.536, 1.888, 23.548], [9.285, 9.987, 21.54], [3.957, 6.053, 19.481], [6.787, 8.984, 15.722], [9.288, 4.736, 21.539], [0.537, 1.885, 23.554], [2.582, 0.937, 17.636], [0.548, 7.84, 17.976], [7.32, 2.615, 15.88], [9.287, 5.989, 23.122], [7.967, 7.528, 16.484], [0.538, 8.573, 22.022], [2.289, 4.735, 21.544], [9.808, 3.041, 15.377], [8.843, 1.056, 14.26], [4.294, 1.188, 11.938], [4.187, 2.264, 15.765], [4.761, 9.543, 11.28], [5.806, 8.972, 17.659], [8.502, 9.365, 14.681], [9.326, 9.012, 18.0], [5.268, 5.592, 12.672], [2.818, 1.048, 14.205], [5.944, 6.489, 18.077], [0.513, 7.257, 16.041], [9.239, 7.049, 14.624], [2.131, 5.593, 15.823], [0.858, 0.892, 15.0], [5.812, 1.666, 15.818], [5.401, 7.254, 13.175], [8.187, 5.12, 15.111], [2.38, 8.801, 17.925], [0.599, 2.02, 17.206]]}, "run_times": ["melt and quench of 2 cells with the learned potential PET-MAD, 64 runs (164 atoms): 2,437 to 4,564 s each on 4 vCPUs (AMD EPYC, Intel Xeon).", "r²SCAN relaxation, 128 runs (164 atoms): 139 to 1,220 s each on 16 vCPUs (AMD EPYC, Intel Xeon).", "HSE06 single point, 4 runs (164 atoms): 522 to 1,167 s each on 16 vCPUs (AMD EPYC, Intel Xeon)."]}